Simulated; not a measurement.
{"formula": "NbB2", "space_group": "P6/mmm", "property": "relaxed structure and ground state", "method": {"name": "r²SCAN+D3", "program": "dft", "in_general": "The crystal is relaxed with density functional theory in a plane-wave PAW code, using r²SCAN+D3, with spin. That is r²SCAN, a meta-GGA functional, with the D3(BJ) correction for dispersion forces. DFT starts from a learned potential's guess (PET-MAD or PET-OMat) where that lies near the starting structure, and from the starting structure too where the guess goes far. A few collinear magnetic orders are tried wherever a moment survives, and the relaxation keeps the starting symmetry unless such an order lowers it. All this is at 0 K, for perfectly ordered crystals, without zero-point energy, spin–orbit coupling or a Hubbard U. D3 adds an attraction between pairs of atoms, whose strength goes by their elements and their numbers of neighbours. It is used with Becke–Johnson damping and without its three-body term. D4 has one, but its pair terms differ too, since they depend on charges and have other fitted numbers. In the binding between layers, chains or molecules, that difference outweighed the triples in about half of 38 crystals that we compared. For some elements the pairs' strength can change abruptly with the number of neighbours, which put steps of up to 75 meV per atom in the energies of their measured crystals as we scaled the cells. Such steps turned up with Cr, Mn, Fe, Co, Ni, Ge, Mo, Tc, Ru, Pd, In, Sn, W, Re, Tl and Pb, though seldom with some of them."}, "values": {"volume_Å3_per_atom": 9.12, "density_g_per_cm3": 6.95, "formation_energy_eV_per_atom": -0.784, "band_gap_eV": 0.0, "magnetic_order": "none"}, "structure": {"cell": {"a": 3.091, "c": 3.305}, "sites": [["Nb", "1a", 0, 0, 0], ["B", "2d", "1/3", "2/3", 0.5]], "relaxed_in": "r²SCAN+D3", "starting_structure": "a calculated one from the Materials Project", "before_relaxation": {"space_group": "P6/mmm", "cell": {"a": 3.111, "c": 3.345}, "sites": [["Nb", "1a", 0, 0, 0], ["B", "2d", "1/3", "2/3", 0.5]]}}, "notes_on_the_results": {"notes": ["Relaxed NbB₂: space group P6/mmm, 3 atoms in the primitive cell, 9.12 Å³ per atom, 6.95 g/cm³", "Neighbours: Nb has 12 B at 2.43 Å and 8 Nb (6 at 3.09 and 2 at 3.30 Å). B has 3 B at 1.78 Å and 6 Nb at 2.43 Å.", "Formation energy: −0.784 eV per atom, from bcc Nb (space group Im-3m) and α-rhombohedral B (space group R-3m).", "Magnetism: no moments. No lower state came from starting with parallel spins.", "Band gap (r²SCAN+D3): none, so it is a metal. The density of states at the Fermi level, averaged over about 0.1 eV, is 0.32 per eV per atom."]}, "run_times": {"this_calculation": ["r²SCAN+D3 single point, 4 runs (3 atoms): from 2 s (448 k-points, spin-polarised) to 3 s (1,584 k-points, spin-polarised, light settings) on 4 vCPUs (AMD EPYC), summing to 10 s.", "r²SCAN+D3 relaxation, 2 runs (3 atoms): 3 s (1,584 k-points, 6 steps) and 7 s (8,820 k-points, 5 steps) on 4 vCPUs (AMD EPYC).", "r²SCAN+D3 single point with band energies (3 atoms, 2,028 k-points, bands at 540 k-points): 4 s on 4 vCPUs (AMD EPYC).", "s-dftd3, D3 dispersion energies at several volumes (3 atoms): 1 s on 4 vCPUs (Intel Xeon).", "Together these used 1.7 vCPU-minutes."]}}